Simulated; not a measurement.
{"formula": "CsRb2AgF4", "space_group": "Cmcm", "property": "Bader charges", "method": {"name": "r²SCAN, with Bader's analysis of the density", "program": "our DFT code", "known_error": "In our tests on over 100 crystals, our DFT code's and VASP's mean charges of an element differed by 0.01 e in the median, and by about 0.3 e at most, in perchlorates, where our DFT code's match a calculation with all the electrons."}, "notes": ["Sites are numbered by element in the order of the structure's list, and are given only where an element's atoms differ by 0.05 e or more.", "A Bader charge is not an oxidation state: in a salt it's usually smaller, and in an alloy it also counts how the atoms share the space.", "Our own script averages the atoms' charges, and gives any maximum of the density on a bond between two like atoms of a non-metal or metalloid to those atoms.", "The remaining notes are on the crystal's structure and ground state.", "r²SCAN puts Cu's and Ag's filled d levels too high, so such a compound's gap is typically 1 to 2 eV too narrow, and can close."], "values": {"mean_charges_e": {"Cs": 0.9, "Rb": 0.88, "Ag": 0.69, "F": -0.84}, "charges_of_unlike_sites_e": {"F1": -0.88, "F2": -0.8, "F3": -0.83}, "mean_basin_volumes_Å3": {"Cs": 36.3, "Rb": 25.6, "Ag": 21.0, "F": 17.6}}, "structure": {"cell": {"a": 4.001, "b": 13.349, "c": 13.544}, "sites": [["Cs", "4c", 0, 0.1163, 0.25], ["Rb", "8f", 0, 0.3701, 0.0461], ["Ag", "4c", 0, 0.8533, 0.25], ["F", "4a", 0, 0, 0], ["F", "4c", 0, 0.4416, 0.25], ["F", "8f", 0, 0.2629, 0.6258]], "relaxed_in": "r²SCAN", "starting_structure": "a calculated one from the Alexandria database"}, "ground_state": {"method": "r²SCAN", "program": "our DFT code", "energy_above_hull_meV_per_atom": 44, "magnetic_order": "none"}, "run_times": {"this_property": ["Our DFT code, r²SCAN single point with Bader charges (16 atoms, 108 k-points): 42 s on 4 vCPUs (Intel Xeon)."]}}